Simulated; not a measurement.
{"formula": "C10H12ClNO3S", "space_group": "P-1", "property": "band gap", "method": {"name": "HSE06, without phonons or spin–orbit coupling, but for the values that name the coupling", "program": "dft", "known_error": "In our tests on crystals of molecules or rare-gas atoms, HSE06's gap was 2 to 4.6 eV narrower than our G₀W₀'s and 3.8 narrower than one measured band gap, though 0.3 above one edge of absorption."}, "notes": ["Coordinates of k are in the reciprocal axes of the conventional cell."], "values": {"band_gap_eV": 4.8, "gap_type": "indirect", "valence_top_at": "zone-boundary point k = (0.5, −0.5, 0)", "conduction_bottom_at": "zone-boundary point k = (0, 0.5, 0)", "least_direct_gap_eV": 4.84, "least_direct_gap_at": "zone-boundary point k = (0, 0.5, 0)", "band_gap_with_spin_orbit_eV": 4.8}, "structure": {"cell": {"a": 8.127, "b": 8.633, "c": 8.852, "alpha": 92.37, "beta": 103.71, "gamma": 110.18}, "sites": [["C", "2i", -0.0077, 0.0208, 0.2145], ["C", "2i", 0.0279, 0.2242, 0.4279], ["C", "2i", 0.1041, 0.1553, 0.3295], ["C", "2i", 0.1584, 0.8423, 0.5895], ["C", "2i", 0.1936, 0.0451, 0.8023], ["C", "2i", 0.2118, 0.6887, 0.2008], ["C", "2i", 0.2682, 0.9764, 0.7042], ["C", "2i", 0.2933, 0.4499, 0.1335], ["C", "2i", 0.3148, 0.6704, 0.955], ["C", "2i", 0.336, 0.6331, 0.1232], ["H", "2i", 0.0519, 0.9692, 0.1381], ["H", "2i", 0.0717, 0.6391, 0.1276], ["H", "2i", 0.217, 0.7882, 0.514], ["H", "2i", 0.1733, 0.6121, 0.886], ["H", "2i", 0.277, 0.1483, 0.8936], ["H", "2i", 0.2141, 0.6472, 0.3157], ["H", "2i", 0.2573, 0.8243, 0.216], ["H", "2i", 0.3562, 0.8046, 0.9534], ["H", "2i", 0.4133, 0.0244, 0.7167], ["H", "2i", 0.3986, 0.6264, 0.8978], ["H", "2i", 0.4446, 0.5208, 0.3673], ["H", "2i", 0.4771, 0.698, 0.1926], ["O", "2i", 0.196, 0.3367, 0.0297], ["O", "2i", 0.3686, 0.1295, 0.2281], ["O", "2i", 0.4482, 0.2704, 0.4986], ["N", "2i", 0.3749, 0.4213, 0.2813], ["S", "2i", 0.3376, 0.2351, 0.3383], ["Cl", "2i", 0.1579, 0.3933, 0.571]], "relaxed_in": "r²SCAN+rVV10", "starting_structure": "a measured one from the Crystallography Open Database"}, "ground_state": {"method": "r²SCAN+rVV10", "program": "dft", "energy_above_hull_meV_per_atom": 245, "band_gap_eV": 4.0, "magnetic_order": "none"}, "notes_on_the_results": {"notes": ["Spin–orbit coupling doesn't change the gap in r²SCAN on this structure, and so is taken not to change HSE06's.", "The remaining notes are on the crystal's structure and ground state.", "Its volume ends 7% smaller than in the measured structure from which it began. The calculation leaves out thermal and zero-point expansion."]}, "run_times": {"this_property": ["HSE06 single point with band energies (56 atoms, 12 k-points, bands at 7 k-points): 21 s on 16 vCPUs (AMD EPYC).", "r²SCAN single point, 2 runs (56 atoms): 7 s (18 k-points) and 32 s (80 k-points) on 16 vCPUs (Intel Xeon).", "r²SCAN single point with band energies, 2 runs (56 atoms, 18 k-points): 11 s (bands at 22 k-points) and 21 s (bands at 100 k-points) on 16 vCPUs (AMD EPYC).", "r²SCAN+SOC single point with band energies (56 atoms, 18 k-points, with a search for the band edges over many further k-points): 41 s on 16 vCPUs (Intel Xeon).", "Together these used 35 vCPU-minutes.", "Of these, the runs added for a study of the band edges with spin–orbit coupling (methods run: r²SCAN, r²SCAN+SOC) used 30 vCPU-minutes.", "A calculation may also rest on runs that weren't added for it."]}}